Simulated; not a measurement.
{"layers_of": "NH", "formula": "HN", "series": "Only the coverage changes.", "face": "NiSi₂(111)", "about": "Part of a network of reactions for the thermal atomic layer deposition of NiSi2 on itself. The slab was cut from the crystal at rev-vdW-DF2's lattice (a = 5.437 Å), and is 10.9 Å thick, with its lowest 50% of atoms held and Si outermost. In rev-vdW-DF2 it had the lowest surface energy of 18 endings of 9 low-index faces that aren't polar, each in its smallest cell, at chemical potentials midway between those of the film's equilibria with its two neighbouring solids. In rev-vdW-DF2's tests of this slab with Cl, CO and an adatom, a finer k-mesh than the energies' moved an energy of adsorption by up to 0.02 eV (2.5%), a wider cell (where the site was the same) by 0.009 eV (1.1%), and more held layers by 0.01 eV (1.2%), where the percentages are of those energies' mean size.", "method": "Plane-wave PAW DFT in our DFT code. rev-vdW-DF2 made the structures and vibrations, from starts that learned potentials proposed, and r²SCAN+rVV10, optB88-vdW and RPBE are single points on those structures. optB88-vdW is close kin to rev-vdW-DF2, so their agreement shows little. RPBE has no dispersion, so it binds large fragments too weakly, to the slab and to each other. A star marks what is adsorbed. Energies are electronic, with no zero-point energy unless they say so. PET-MAD ran with D3 dispersion. The slab is Ni36Si72, with its lowest 54 atoms held, in a cell of 1.15 nm² by 27.5 Å, with a dipole correction. Its k-mesh is 2×2 shifted for structures and 3×3 shifted for energies, which are extrapolated from a Gaussian smearing of 0.2 eV. Each energy had a search for lower electronic states. rev-vdW-DF2's also tested for a magnet, and the other methods have spin only where it found one. Each layer is the lowest that was found with every copy whole and touching the slab, and with no atom of the slab over about 1.8 Å from its site. It has to repeat with the cell, so an order that doesn't fit is missed. Copies may not come within bonding distance, of about 1.25 single bonds, except by metal, Si or B atoms, or as bare P. Nothing here tests a layer against breaking up, or against a compound of the film.", "known_errors": ["Against 9 binding energies of H, O and small molecules on Ru, Rh and Ir, derived from measurements, the mean absolute error was 0.33 eV (29% of the mean size) in rev-vdW-DF2, 0.49 (43%) in r²SCAN+rVV10, 0.33 (29%) in optB88-vdW and 0.29 (25%) in RPBE. In rev-vdW-DF2, all of them were too strong. RPBE's error is mostly that of NH₃ and two alkanes, which it binds too weakly or not at all. In rev-vdW-DF2, 7 differences between them of over 0.2 eV (0.61 on average) were 25% off, and 100% had the right sign. So rev-vdW-DF2 missed our pass mark (0.2 eV and 25%, with differences under 50% off and 85% right in sign). Trends between faces are barely tested. No measured case had a halogen, a precursor or a large ligand, or was on Mo or a compound.", "Against the 7 densest layers seen in vacuum on Ru and Rh, the mean absolute error was 0.10 of a layer (17% of the mean size) in rev-vdW-DF2, 0.14 (23%) in r²SCAN+rVV10, 0.10 (17%) in optB88-vdW and 0.08 (14%) in RPBE. Ours end where one more molecule binds by under 30 kT, partly at assumed temperatures, and Cl's and Br's were 56% and 31% too dense in rev-vdW-DF2, though slow sticking may limit the measured ones. Against 2 measured falls of binding with coverage on Ru, the mean absolute error was 0.18 eV (41% of the mean size) in rev-vdW-DF2, 0.15 (34%) in r²SCAN+rVV10, 0.18 (40%) in optB88-vdW and 0.07 (16%) in RPBE. So rev-vdW-DF2 met our pass mark (20% in the layers, and 0.2 eV and 50% in the falls). No measured case was of a large ligand, or on Mo or a compound.", "For 42 random fragments and faces, a search twice as long from another seed differed by 0.010 eV a copy on average over 216 counts (4% of their mean change with coverage), and 0.24 at worst, where no atom of the slab had moved by over 0.8 Å. Where one had, it was 0.037 eV a copy on average over 69 counts (11% of their mean change with coverage), and 0.23 at worst.", "In 54 random cases with no spin in the narrower cells, VASP's r²SCAN+rVV10 gave the changes in a copy's mean energy with coverage within 0.011 eV of this program's on average (2.4% of their mean size), and 0.05 eV at worst."], "search": "At each count the learned potential PET-MAD began 64 to 112 relaxations, of ordered and random arrangements and of changes to the lowest. Another learned potential also ranked the lowest, with short anneals. DFT relaxed up to 7 of each count, and a lower one may exist.", "reaction": "NH3(g) → NH* + H2(g)", "how_to_read": "A further copy's energy is the mean for those added since the row before. Structures have z from the clean slab's highest atom. Distances between copies leave out H. Only the last listed copy vibrates, with everything else still, and it needn't be a typical one.", "clean_face_in_rev-vdW-DF2": {"sides_Å": [[11.53, 0.0], [-5.77, 9.99]], "repeats_of_its_smallest_cell": 9, "work_function_eV": 4.74, "highest_atoms_Å": "Si 0.06 2.19 -1.44; Si -1.87 5.52 -1.44; Si -3.79 8.85 -1.44; Si 3.90 2.19 -1.44; Si 1.98 5.52 -1.44; Si 0.06 8.85 -1.44; Si 7.75 2.19 -1.44; Si 5.82 5.52 -1.44; Si 3.90 8.85 -1.44; Ni 1.98 1.08 -0.72; Ni 0.06 4.41 -0.73; Ni -1.87 7.74 -0.72; Ni 5.82 1.08 -0.72; Ni 3.90 4.41 -0.72; Ni 1.98 7.74 -0.72; Ni 9.67 1.08 -0.72; Ni 7.75 4.41 -0.72; Ni 5.82 7.74 -0.72; Si 5.82 9.96 0.00; Si 9.67 3.30 0.00; Si 7.75 6.63 0.00; Si -1.87 9.96 0.00; Si 1.98 3.30 0.00; Si 0.06 6.63 0.00; Si 1.98 9.96 0.00; Si 5.82 3.30 0.00; Si 3.90 6.63 0.00"}, "layers": [{"copies": 1, "per_nm²": 0.9, "each_further_copy_eV": {"rev-vdW-DF2": 0.39, "r²SCAN+rVV10": 0.58, "optB88-vdW": 0.28, "RPBE": 0.8, "range": "0.52 eV, 101% of their mean size (0.30 eV without RPBE)", "signs": "agree"}, "in_rev-vdW-DF2": {"copies_by_their_bonds": {"N to 1 Ni and 2 Si": 1}, "bonds_to_the_slab_Å": {"N–Ni": "2.08", "N–Si": "1.88 to 1.89"}, "mean_bader_charge_e": -1.28, "work_function_eV": 4.59, "largest_move_of_a_slab_atom_Å": 0.34, "the_last_copy's_wavenumbers_cm-1": "290 360 484 697 994 3330", "structure_Å": "N 10.33 1.47 1.00; H 9.76 1.14 1.78"}}, {"copies": 4, "per_nm²": 3.5, "each_further_copy_eV": {"rev-vdW-DF2": 0.23, "r²SCAN+rVV10": 0.28, "optB88-vdW": 0.13, "RPBE": 0.66, "range": "0.53 eV, 163% of their mean size (0.15 eV without RPBE)", "signs": "agree"}, "mean_of_all_copies_eV": {"rev-vdW-DF2": 0.27, "r²SCAN+rVV10": 0.36, "optB88-vdW": 0.17, "RPBE": 0.69}, "in_rev-vdW-DF2": {"copies_by_their_bonds": {"N to 1 Ni and 1 Si": 2, "N to 1 Ni and 2 Si": 2}, "bonds_to_the_slab_Å": {"N–Ni": "2.03 to 2.14", "N–Si": "1.69 to 1.84"}, "to_the_nearest_other_copy_Å": "2.96 to 3.02", "mean_bader_charge_e": -1.29, "work_function_eV": 4.29, "largest_move_of_a_slab_atom_Å": 0.69, "the_last_copy_is_bonded": "N to 1 Ni and 2 Si", "the_last_copy's_wavenumbers_cm-1": "266 490 537 663 1015 3343", "structure_Å": "N 5.77 2.27 1.14; H 5.12 2.02 1.90; N 4.55 5.04 1.06; H 3.92 4.74 1.82; N 10.81 0.69 1.10; H 10.26 0.32 1.88; N 2.19 0.19 1.05; H 2.21 0.88 1.82"}}, {"copies": 6, "per_nm²": 5.2, "mean_of_all_copies_eV": {"rev-vdW-DF2": 0.1, "r²SCAN+rVV10": 0.13, "optB88-vdW": 0.0, "RPBE": 0.54}, "in_rev-vdW-DF2": {"copies_by_their_bonds": {"N to 1 Ni and 2 Si": 4, "N to 1 Ni and 1 Si": 2}, "bonds_to_the_slab_Å": {"N–Ni": "2.03 to 2.19", "N–Si": "1.69 to 1.82"}, "to_the_nearest_other_copy_Å": "2.85 to 2.99", "mean_bader_charge_e": -1.35, "work_function_eV": 4.0, "largest_move_of_a_slab_atom_Å": 1.13, "the_last_copy_is_bonded": "N to 1 Ni and 2 Si", "the_last_copy's_wavenumbers_cm-1": "263 502 560 626 1024 3345", "structure_Å": "N 7.27 5.25 1.14; H 7.97 4.85 1.78; N 2.42 0.40 1.17; H 2.49 1.23 1.77; N 10.89 0.56 1.08; H 10.33 0.17 1.85; N 6.60 8.02 1.11; H 5.99 7.68 1.87; N 5.81 2.58 1.06; H 6.43 2.29 1.83; N 4.40 5.22 1.07; H 3.75 4.86 1.78"}}, {"copies": 9, "per_nm²": 7.8, "mean_of_all_copies_eV": {"rev-vdW-DF2": 0.07, "r²SCAN+rVV10": 0.08, "optB88-vdW": -0.02, "RPBE": 0.52}, "in_rev-vdW-DF2": {"copies_by_their_bonds": {"N to 1 Ni and 2 Si": 6, "N to 1 Ni and 1 Si": 3}, "bonds_to_the_slab_Å": {"N–Ni": "2.05 to 2.21", "N–Si": "1.69 to 1.81"}, "to_the_nearest_other_copy_Å": "2.84 to 2.95", "mean_bader_charge_e": -1.36, "work_function_eV": 3.65, "largest_move_of_a_slab_atom_Å": 1.07, "the_last_copy_is_bonded": "N to 1 Ni and 2 Si", "the_last_copy's_wavenumbers_cm-1": "260 502 555 643 1008 3337", "structure_Å": "N 7.15 5.09 1.17; H 7.75 4.69 1.90; N 2.44 0.31 1.11; H 2.50 1.11 1.75; N 10.93 0.45 1.09; H 10.37 0.00 1.82; N -2.18 6.92 1.17; H -2.14 7.64 1.90; N -0.87 4.40 1.11; H -0.22 3.94 1.76; N 0.76 6.96 1.08; H 0.65 7.67 1.82; N 6.67 7.91 1.17; H 6.02 7.59 1.90; N 5.72 2.51 1.08; H 6.39 2.25 1.82; N 4.31 5.21 1.11; H 3.59 4.86 1.76"}}, {"copies": 11, "per_nm²": 9.5, "mean_of_all_copies_eV": {"rev-vdW-DF2": 0.03, "r²SCAN+rVV10": 0.06, "optB88-vdW": -0.09, "RPBE": 0.47}, "in_rev-vdW-DF2": {"copies_by_their_bonds": {"N to 1 Ni and 2 Si": 7, "N to 2 Si": 2, "N to 1 Si": 1, "N to 1 Ni and 1 Si": 1}, "bonds_to_the_slab_Å": {"N–Ni": "2.07 to 2.28", "N–Si": "1.65 to 1.88"}, "to_the_nearest_other_copy_Å": "2.71 to 2.97", "mean_bader_charge_e": -1.41, "work_function_eV": 3.77, "largest_move_of_a_slab_atom_Å": 1.58, "the_last_copy_is_bonded": "N to 1 Ni and 2 Si", "the_last_copy's_wavenumbers_cm-1": "221 468 540 612 1033 3323", "structure_Å": "N 8.72 4.80 1.35; H 8.00 4.40 1.96; N 2.71 4.12 1.17; H 3.36 3.57 1.74; N 4.39 6.45 2.02; H 4.14 7.04 2.83; N 7.11 7.36 1.26; H 6.27 6.85 1.67; N 9.17 2.19 0.76; H 9.09 1.61 1.61; N 2.36 0.12 1.13; H 2.37 0.62 2.02; N 1.53 6.71 1.29; H 1.50 7.39 2.06; N -0.04 3.26 1.90; H -0.07 2.53 2.62; N 5.22 9.76 1.12; H 4.58 9.04 1.48; N -1.40 7.15 1.05; H -1.30 7.91 1.73; N 5.28 0.15 1.12; H 5.23 0.78 1.94"}}, {"copies": 13, "per_nm²": 11.3, "mean_of_all_copies_eV": {"rev-vdW-DF2": 0.2, "r²SCAN+rVV10": 0.19, "optB88-vdW": 0.11, "RPBE": 0.66}, "in_rev-vdW-DF2": {"copies_by_their_bonds": {"N to 1 Ni and 2 Si": 8, "N to 1 Ni and 1 Si": 3, "N to 1 Si": 2}, "bonds_to_the_slab_Å": {"N–Ni": "1.98 to 2.23", "N–Si": "1.65 to 1.84"}, "to_the_nearest_other_copy_Å": "2.64 to 2.92", "mean_bader_charge_e": -1.35, "work_function_eV": 4.09, "largest_move_of_a_slab_atom_Å": 1.36, "the_last_copy_is_bonded": "N to 1 Ni and 1 Si", "the_last_copy's_wavenumbers_cm-1": "265 318 678 840 943 3180", "structure_Å": "N -0.78 4.59 1.10; H -0.23 4.21 1.88; N 2.23 3.26 1.57; H 1.46 3.18 2.24; N 0.54 7.26 0.95; H 0.97 7.49 1.86; N -2.30 6.97 1.24; H -2.27 7.71 1.95; N 7.13 5.10 1.19; H 7.70 4.68 1.92; N 5.89 2.57 1.16; H 5.07 2.30 1.74; N 4.27 5.12 1.07; H 3.49 4.61 1.59; N 7.94 -0.55 2.03; H 8.14 0.16 2.74; N 10.89 0.42 0.96; H 10.33 0.19 1.78; N 2.25 0.33 1.14; H 2.25 1.25 1.65; N 6.58 7.88 1.18; H 5.91 7.57 1.90; N -0.69 9.89 1.05; H -0.32 10.20 1.95; N 9.08 2.32 1.23; H 8.04 2.31 1.35"}}, {"copies": 14, "per_nm²": 12.2, "mean_of_all_copies_eV": {"rev-vdW-DF2": 0.12, "r²SCAN+rVV10": 0.15, "optB88-vdW": 0.01, "RPBE": 0.58}, "in_rev-vdW-DF2": {"copies_by_their_bonds": {"N to 1 Ni and 2 Si": 7, "N to 2 Si": 3, "N to 1 Ni and 1 Si": 2, "N to 1 Si": 2}, "bonds_to_the_slab_Å": {"N–Ni": "1.98 to 2.25", "N–Si": "1.66 to 1.85"}, "to_the_nearest_other_copy_Å": "2.46 to 2.93", "mean_bader_charge_e": -1.38, "work_function_eV": 4.32, "largest_move_of_a_slab_atom_Å": 1.62, "the_last_copy_is_bonded": "N to 1 Si", "the_last_copy's_wavenumbers_cm-1": "189 239 280 750 809 3383", "structure_Å": "N 6.43 4.13 1.07; H 5.80 4.84 1.49; N 5.28 9.84 1.10; H 4.59 9.24 1.58; N -1.88 7.32 1.31; H -1.98 8.09 1.98; N 8.88 4.78 2.30; H 8.04 4.22 2.51; N 2.37 0.11 1.15; H 2.30 0.69 2.00; N 2.49 4.33 1.08; H 2.99 3.99 1.91; N 1.26 7.12 1.26; H 1.41 8.09 1.66; N 1.73 9.91 1.67; H 2.46 9.91 2.38; N 9.09 2.57 0.53; H 8.49 2.12 1.26; N -0.39 5.12 0.94; H 0.38 5.01 1.63; N -0.01 2.85 1.80; H -0.17 1.83 1.90; N 5.02 1.36 1.03; H 5.74 0.94 1.67; N 6.95 7.34 1.56; H 6.00 6.93 1.76; N 4.11 6.46 1.93; H 3.96 7.17 2.65"}}, {"copies": 15, "per_nm²": 13.0, "mean_of_all_copies_eV": {"rev-vdW-DF2": 0.22, "r²SCAN+rVV10": 0.24, "optB88-vdW": 0.12, "RPBE": 0.7}, "in_rev-vdW-DF2": {"copies_by_their_bonds": {"N to 1 Ni and 2 Si": 9, "N to 1 Si": 3, "N to 1 Ni and 1 Si": 2, "N to 2 Si": 1}, "bonds_to_the_slab_Å": {"N–Ni": "2.00 to 2.29", "N–Si": "1.67 to 1.84"}, "to_the_nearest_other_copy_Å": "2.73 to 2.96", "mean_bader_charge_e": -1.37, "work_function_eV": 4.31, "largest_move_of_a_slab_atom_Å": 1.44, "the_last_copy_is_bonded": "N to 1 Ni and 2 Si", "the_last_copy's_wavenumbers_cm-1": "294 538 597 724 1051 3340", "structure_Å": "N 8.35 6.78 2.07; H 7.81 6.49 2.89; N 4.51 6.74 2.08; H 4.00 6.49 2.93; N 0.56 6.57 2.01; H 0.07 6.48 2.91; N -1.46 6.34 -0.06; H -2.04 6.05 0.78; N 6.28 6.32 0.04; H 5.67 6.08 0.90; N 2.42 6.33 0.04; H 1.82 6.05 0.88; N 6.37 8.78 1.22; H 5.73 8.42 1.97; N 2.54 8.76 1.29; H 1.92 8.43 2.05; N -1.34 8.75 1.25; H -2.00 8.33 1.97; N 5.12 3.54 1.50; H 5.13 4.48 1.93; N 0.89 3.50 1.38; H 0.91 4.46 1.78; N 9.29 3.67 1.32; H 9.21 4.53 1.87; N 10.57 1.21 1.04; H 10.03 0.88 1.86; N 6.65 1.16 1.10; H 6.12 0.81 1.90; N 2.68 1.17 1.06; H 2.13 0.76 1.83"}}], "denser_layers": "With 16 copies PET-MAD's relaxations left no such layer: two copies came within bonding distance (23 starts); one of the slab's atoms left its site (9 starts). DFT didn't try that count. So the last row is where the search ended, and a real layer may saturate before or after it.", "unevenness": "In rev-vdW-DF2 these counts lie above patches of a thinner and a denser layer: 4 (0.97 eV a cell), 6 (0.44 eV a cell), 9 (0.38 eV a cell), 13 (1.37 eV a cell). Either the copies gather into islands, or the denser layer rebuilds the face, or the cell or the search missed a lower arrangement.", "lower_structures": ["In rev-vdW-DF2, with 11 in the cell, a start in which one of the slab's atoms left its site ended 0.20 eV a cell lower, so that layer is at best metastable.", "In rev-vdW-DF2, with 13 in the cell, a start in which one of the slab's atoms left its site ended 3.90 eV a cell lower, so that layer is at best metastable.", "In rev-vdW-DF2, with 15 in the cell, a start in which two copies came within bonding distance ended 5.43 eV a cell lower, so that layer is at best metastable."], "whether_the_methods_agree_on_further_copies": {"margin_eV": 0.05, "on_each_member's_sign": {"agree": 2, "disagree": 0}, "on_each_pair's_order": {"agree": 1, "disagree": 0}}, "doubts": ["Some of these results are doubtful; see the notes after them."], "notes_on_the_results": {"doubts": ["With 6, 9, 11, 13, 14, 15 in the cell, atoms of the slab move by up to 1.6 Å, which the listed structures don't show. So those energies include a lifting of atoms or a rebuilding of the face, which wasn't searched for itself. They can lie several eV a cell above the lowest, so no further copy's energy is listed between such a row and the next."]}, "run_times": ["a search for a fragment's layers with the learned potential PET-MAD (144 atoms): 5,442 s on 16 vCPUs (AMD EPYC).", "anneals by molecular dynamics, and relaxations with a learned potential, and not DFT, 8 runs (110 to 138 atoms): 85 to 120 s each on one shared H100.", "relaxations with a learned potential, and not DFT, 8 runs (110 to 138 atoms): 1 to 3 s each on one shared H100.", "rev-vdW-DF2 relaxation of a slab in our DFT code, 33 runs (108 to 138 atoms): 33 to 1,032 s each on 16 vCPUs (AMD EPYC, Intel Xeon).", "rev-vdW-DF2 single point on a slab in our DFT code, with a search for lower electronic states, 10 runs (108 to 138 atoms): 26 to 468 s each on 16 vCPUs (AMD EPYC).", "r²SCAN+rVV10 single point on a slab in our DFT code, with a search for lower electronic states, 9 runs (108 to 138 atoms): 128 to 278 s each on 16 vCPUs (AMD EPYC).", "optB88-vdW single point on a slab in our DFT code, with a search for lower electronic states, 9 runs (108 to 138 atoms): 47 to 88 s each on 16 vCPUs (AMD EPYC).", "RPBE single point on a slab in our DFT code, with a search for lower electronic states, 9 runs (108 to 138 atoms): 37 to 67 s each on 16 vCPUs (AMD EPYC).", "rev-vdW-DF2 force constants of an adsorbate by finite differences in our DFT code, 8 runs (110 to 138 atoms): 216 to 304 s each on 16 vCPUs (AMD EPYC)."]}